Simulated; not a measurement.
{"formula": "Ba3Au2Sn2", "space_group": "C2/m", "property": "plasma frequency and Fermi velocity", "method": {"name": "r²SCAN", "program": "The DFT code and BoltzTraP2 26.3.1", "known_error": "In our tests on 28 metals, its plasma frequencies missed the measured ones by 13% in the median and were mostly too high, most of all in the magnets Fe and FeSn, at 1.7 and 2.6 times the measured."}, "notes": ["BoltzTraP2 interpolated the bands from 614 irreducible k-points. The sums over the Fermi surface are at 300 K, without spin–orbit coupling. The plasma frequency is Drude's, unscreened. All electrons are taken to have one mean free path λ, which isn't calculated. Correlations that make electrons heavier are left out."], "structure": {"cell": {"a": 12.421, "b": 4.974, "c": 8.436, "beta": 110.21}, "sites": [["Ba", "2a", 0, 0, 0], ["Ba", "4i", 0.183, 0, 0.6562], ["Au", "4i", 0.3113, 0, 0.0736], ["Sn", "4i", 0.4722, 0, 0.6536]], "relaxed_in": "r²SCAN", "starting_structure": "a calculated one from the Alexandria database"}, "values": {"plasma_frequency_eV": 2.48, "rms_fermi_velocity_1e5_m_per_s": 3.84, "resistivity_times_mean_free_path_1e-16_ohm_m2": 33.1, "lowest_plasma_frequency_eV": 1.26, "highest_plasma_frequency_eV": 3.31, "resistivity_times_mean_free_path_along_best_axis_1e-16_ohm_m2": 19.8, "resistivity_times_mean_free_path_along_worst_axis_1e-16_ohm_m2": 113}, "ground_state": {"method": "r²SCAN", "program": "dft", "energy_above_hull_meV_per_atom": 48, "magnetic_order": "none"}, "notes_on_the_results": {"notes": ["The plasma frequency is 3.31 eV along b, 2.43 at 20° from the normal to the ab plane and 1.26 at 7° from [10−1], with a root mean square of 2.48. On their own k-mesh, these sums have 0.56 states per eV and atom at the Fermi level.", "The resistivity times λ is 19.8 × 10⁻¹⁶ Ω m² along b, 32.1 at 21° from the normal to the ab plane and 113 at 7° from [10−1], with a harmonic mean of 33.1."]}, "run_times": {"this_property": ["r²SCAN single point with band energies, 5 runs (7 atoms, 200 k-points): from 10 s (bands at 86 k-points) to 22 s (bands at 614 k-points) on 16 vCPUs (AMD EPYC), summing to 80 s.", "BoltzTraP2, band interpolation and Boltzmann transport, 3 runs (7 atoms, 5 bands): from 2 s (239 irreducible k-points) to 4 s (614 irreducible k-points) on 4 vCPUs (AMD EPYC), summing to 9 s.", "Together these used 22 vCPU-minutes."]}}